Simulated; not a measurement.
{"formula": "Y2C", "space_group": "Fd-3m", "property": "electric field gradients and quadrupole couplings", "method": {"name": "r²SCAN", "program": "dft", "known_error": "In our tests on 74 crystals, none a known magnet or with a U, 83 quadrupole couplings lay typically 10% from the measured ones, but small ones can be far off, and in four salts with nearly degenerate d orbitals Fe's Mössbauer splittings were mostly 1.6 to 3 times too large."}, "notes": ["The gradients are for atoms at rest. Vzz is the tensor's principal value of largest size.", "The gradients are those of the magnetic state, whose order, uneven filling of the orbitals or slight distortion can give a site a gradient or an asymmetry that the structure's symmetry forbids. Where it makes a site's atoms differ, the largest is given."], "caution": "Some of these results are doubtful; see the notes after them.", "structure": {"origin_choice": 2, "cell": {"a": 10.341}, "sites": [["Y", "32e", 0.2402, 0.2402, 0.2402], ["C", "16c", 0, 0, 0]], "relaxed_in": "r²SCAN", "starting_structure": "a calculated one from the Alexandria database"}, "values": {"sites": {"Y": {"Vzz_1e21_V_per_m2": -1.34, "asymmetry": 0.0}, "C": {"Vzz_1e21_V_per_m2": -0.72, "asymmetry": 0.0, "Vzz_axis": "along ⟨111⟩"}}}, "ground_state": {"method": "r²SCAN", "program": "dft", "energy_above_hull_meV_per_atom": 17, "magnetic_order": "ferromagnetic"}, "notes_on_the_results": {"notes": ["Among the atoms of C, Vzz lies along 4 different directions.", "By Löwdin's projections, C's p orbital along the axis of Vzz holds 1.18 electrons, and the two across it 1.17 each on average. These counts move charge from anions to cations, so they compare only between sites with like neighbours, and to about 0.03 electron. In our tests an imbalance of under 0.2 electron followed the gradient poorly.", "At Y, a coarser mesh of k-points may change the gradient by up to a quarter, or by 0.04 × 10²¹ V/m² where it is small.", "The remaining notes are on the crystal's structure and ground state.", "The crystal lies 17 meV per atom above another structure of this formula, a measured one (COD 1531888) in space group R-3m.", "DFT often gives a metal weak moments that the real one lacks, so this one's may not be real."]}, "run_times": {"this_property": ["r²SCAN single point with electric field gradients (12 atoms, 9×9×9 k-mesh, spin-polarised): 22 s on 16 vCPUs (AMD EPYC).", "r²SCAN single point with electric field gradients (12 atoms, 7×7×7 k-mesh, spin-polarised): 48 s on 4 vCPUs (AMD EPYC).", "r²SCAN single point (12 atoms, 7×7×7 k-mesh, spin-polarised): 54 s on 4 vCPUs (AMD EPYC).", "Together these used 13 vCPU-minutes."]}}